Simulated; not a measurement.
{"series": "XPS shifts: perfect cells of amorphous In–Ga–Zn oxide (In:Ga:Zn = 2:1:1)", "what_changes": "the cell, or the atom", "about": "These values are gathered from the members' own records, and the series may have further members that aren't given here. A pair of members is compared in the methods that have both. The methods disagree on it if two put it in opposite orders, each by more than any stated margin, and it's otherwise too close to tell if one is within that margin. Signs are counted likewise. A percentage is null where the mean size is within the margin. Agreement between methods doesn't show that they're right.", "quantities": [{"quantity": "the binding energy of O 1s less In 3d's, less the same in crystalline In₂O₃, in eV", "methods_and_checks": ["Plane-wave PAW DFT in VASP 6.6.1, with the potentials In_d, Ga_d_GW, Zn, O and H, at 450 eV, in a periodic amorphous cell of about 72 metal atoms, made self-consistent at the one k-point (¼, ¼, ¼). Each run begins with a rough one in PBEsol, which in a charged cell gives a BRMIX warning, as it starts from neutral atoms. Every run is a single point at a structure that r²SCAN relaxed in our DFT code, in a cell that a learned potential had quenched. r²SCAN and LAK are meta-GGAs, and HSE06 is a screened hybrid. A shift is a core electron's binding energy, as XPS sees it, less its element's mean in the perfect cell. An initial-state shift has no hole, and is that of the depth of r²SCAN's 1s level, for the metals too. A shift with the hole comes from the cost in total energy of taking an electron from one atom's O 1s, In 3d, Ga 2p or Zn 2p shell and out of the cell, while the valence electrons relax, without spin, and the atoms and the other core electrons are held. That cost less the 1s level's depth is set against its mean over eight O, or two atoms of that metal, drawn at random from the perfect cell, and the difference is added to the initial-state shift. So a cell's drawn atoms of one element have the same mean shift in every method, and the methods' agreement on the metals is partly by construction. The crystals were relaxed in r²SCAN in VASP, and then run likewise. In, Ga and Zn count as bonded to O within 2.65, 2.35 and 2.5 Å, and to H within 2.45, 2.2 and 2.25, and H to O within 1.3. An initial-state shift can have the wrong sign beside a defect: in our first 450 or so defects, r²SCAN's hole added 0.4 to 1.0 eV at a hydroxyl, and took 0.3 to 1.0 eV from a metal with trapped electrons, 0.2 ± 0.1 from a hydride's metal and 0.1 ± 0.2 from an O beside a vacancy. Beside a charged defect that was alone, with no free carriers, the shifts would be roughly 0.2 eV higher for each positive charge and lower for each negative one, which can be 100% of them, and that isn't added. The few drawn atoms leave the zero of the shifts with a hole unsure by about 0.04 eV, or 8% of a shift of 0.5 eV. In five defects' cells, a cutoff of 600 eV or four k-points moved r²SCAN's shifts by at most 0.01 eV, or 2% of their mean size. Between gases, such shifts were within about 5% of those of PySCF with all electrons, though each metal had only two or three gases. No larger cell was tried, and no second code has repeated a film. Against hydroxyls' measured O 1s shifts in eight crystalline hydroxides and oxyhydroxides, r²SCAN's were 14% (0.16 eV) off on average, mostly too small, which passes our bar of 25%. LAK's and HSE06's were 12% off. In amorphous InGaZnO₄, ZnGa₂O₄ and ZnAl₂O₄, seven separations of O 1s from a metal's line, less the same in that metal's own oxide, were 92% (0.23 eV) off in r²SCAN, which misses that bar, though the sources themselves scatter by 0.1 to 0.3 eV. The shifts of metal–metal bonds in GaSe and InSe had the right sign and were 33% too small, but are too few for a test. No shift at a vacancy or a hydride was checked."], "members": [{"member": "cell 1", "r²SCAN": -0.01, "LAK": 0.0, "HSE06": -0.03}, {"member": "cell 2", "r²SCAN": 0.03, "LAK": 0.04, "HSE06": 0.01}, {"member": "cell 3", "r²SCAN": 0.0, "LAK": -0.03, "HSE06": -0.04}, {"member": "cell 4", "r²SCAN": 0.02, "LAK": 0.01, "HSE06": 0.0}, {"member": "cell 5", "r²SCAN": 0.04, "LAK": 0.05, "HSE06": 0.04}, {"member": "cell 6", "r²SCAN": 0.09, "LAK": 0.11, "HSE06": 0.07}, {"member": "cell 7", "r²SCAN": -0.01, "LAK": 0.0, "HSE06": -0.05}, {"member": "cell 8", "r²SCAN": 0.07, "LAK": 0.08, "HSE06": 0.07}], "agreement": {"margin": 0.05, "all methods": {"on_each_member's_sign": {"agree": 2, "disagree": 0, "too_close_to_tell": 6}, "on_each_pair's_order": {"agree": 8, "disagree": 0, "too_close_to_tell": 20}}, "LAK against r²SCAN": {"on_each_member's_sign": {"agree": 2, "disagree": 0, "too_close_to_tell": 6}, "on_each_pair's_order": {"agree": 8, "disagree": 0, "too_close_to_tell": 20}, "mean_difference": 0.00375, "mean_absolute_difference_as_percent_of_the_mean_size": null, "mean_absolute_difference_in_changes_between_members_as_percent_of_their_mean_size": null}, "HSE06 against r²SCAN": {"on_each_member's_sign": {"agree": 2, "disagree": 0, "too_close_to_tell": 6}, "on_each_pair's_order": {"agree": 8, "disagree": 0, "too_close_to_tell": 20}, "mean_difference": -0.02, "mean_absolute_difference_as_percent_of_the_mean_size": null, "mean_absolute_difference_in_changes_between_members_as_percent_of_their_mean_size": null}}}, {"quantity": "the binding energy of O 1s less Ga 2p's, less the same in crystalline β-Ga₂O₃, in eV", "methods_and_checks": ["Plane-wave PAW DFT in VASP 6.6.1, with the potentials In_d, Ga_d_GW, Zn, O and H, at 450 eV, in a periodic amorphous cell of about 72 metal atoms, made self-consistent at the one k-point (¼, ¼, ¼). Each run begins with a rough one in PBEsol, which in a charged cell gives a BRMIX warning, as it starts from neutral atoms. Every run is a single point at a structure that r²SCAN relaxed in our DFT code, in a cell that a learned potential had quenched. r²SCAN and LAK are meta-GGAs, and HSE06 is a screened hybrid. A shift is a core electron's binding energy, as XPS sees it, less its element's mean in the perfect cell. An initial-state shift has no hole, and is that of the depth of r²SCAN's 1s level, for the metals too. A shift with the hole comes from the cost in total energy of taking an electron from one atom's O 1s, In 3d, Ga 2p or Zn 2p shell and out of the cell, while the valence electrons relax, without spin, and the atoms and the other core electrons are held. That cost less the 1s level's depth is set against its mean over eight O, or two atoms of that metal, drawn at random from the perfect cell, and the difference is added to the initial-state shift. So a cell's drawn atoms of one element have the same mean shift in every method, and the methods' agreement on the metals is partly by construction. The crystals were relaxed in r²SCAN in VASP, and then run likewise. In, Ga and Zn count as bonded to O within 2.65, 2.35 and 2.5 Å, and to H within 2.45, 2.2 and 2.25, and H to O within 1.3. An initial-state shift can have the wrong sign beside a defect: in our first 450 or so defects, r²SCAN's hole added 0.4 to 1.0 eV at a hydroxyl, and took 0.3 to 1.0 eV from a metal with trapped electrons, 0.2 ± 0.1 from a hydride's metal and 0.1 ± 0.2 from an O beside a vacancy. Beside a charged defect that was alone, with no free carriers, the shifts would be roughly 0.2 eV higher for each positive charge and lower for each negative one, which can be 100% of them, and that isn't added. The few drawn atoms leave the zero of the shifts with a hole unsure by about 0.04 eV, or 8% of a shift of 0.5 eV. In five defects' cells, a cutoff of 600 eV or four k-points moved r²SCAN's shifts by at most 0.01 eV, or 2% of their mean size. Between gases, such shifts were within about 5% of those of PySCF with all electrons, though each metal had only two or three gases. No larger cell was tried, and no second code has repeated a film. Against hydroxyls' measured O 1s shifts in eight crystalline hydroxides and oxyhydroxides, r²SCAN's were 14% (0.16 eV) off on average, mostly too small, which passes our bar of 25%. LAK's and HSE06's were 12% off. In amorphous InGaZnO₄, ZnGa₂O₄ and ZnAl₂O₄, seven separations of O 1s from a metal's line, less the same in that metal's own oxide, were 92% (0.23 eV) off in r²SCAN, which misses that bar, though the sources themselves scatter by 0.1 to 0.3 eV. The shifts of metal–metal bonds in GaSe and InSe had the right sign and were 33% too small, but are too few for a test. No shift at a vacancy or a hydride was checked."], "members": [{"member": "cell 1", "r²SCAN": -0.31, "LAK": -0.33, "HSE06": -0.3}, {"member": "cell 2", "r²SCAN": -0.3, "LAK": -0.29, "HSE06": -0.3}, {"member": "cell 3", "r²SCAN": -0.44, "LAK": -0.42, "HSE06": -0.43}, {"member": "cell 4", "r²SCAN": -0.44, "LAK": -0.46, "HSE06": -0.44}, {"member": "cell 5", "r²SCAN": -0.28, "LAK": -0.24, "HSE06": -0.25}, {"member": "cell 6", "r²SCAN": -0.34, "LAK": -0.34, "HSE06": -0.34}, {"member": "cell 7", "r²SCAN": -0.38, "LAK": -0.36, "HSE06": -0.38}, {"member": "cell 8", "r²SCAN": -0.45, "LAK": -0.42, "HSE06": -0.44}], "agreement": {"margin": 0.05, "all methods": {"on_each_member's_sign": {"agree": 8, "disagree": 0}, "on_each_pair's_order": {"agree": 17, "disagree": 0, "too_close_to_tell": 11}}, "LAK against r²SCAN": {"on_each_member's_sign": {"agree": 8, "disagree": 0}, "on_each_pair's_order": {"agree": 18, "disagree": 0, "too_close_to_tell": 10}, "mean_difference": 0.01, "mean_absolute_difference_as_percent_of_the_mean_size": 5.4, "mean_absolute_difference_in_changes_between_members_as_percent_of_their_mean_size": 31.9}, "HSE06 against r²SCAN": {"on_each_member's_sign": {"agree": 8, "disagree": 0}, "on_each_pair's_order": {"agree": 18, "disagree": 0, "too_close_to_tell": 10}, "mean_difference": 0.0075, "mean_absolute_difference_as_percent_of_the_mean_size": 2.0, "mean_absolute_difference_in_changes_between_members_as_percent_of_their_mean_size": 12.9}}}, {"quantity": "the binding energy of O 1s less Zn 2p's, less the same in crystalline ZnO, in eV", "methods_and_checks": ["Plane-wave PAW DFT in VASP 6.6.1, with the potentials In_d, Ga_d_GW, Zn, O and H, at 450 eV, in a periodic amorphous cell of about 72 metal atoms, made self-consistent at the one k-point (¼, ¼, ¼). Each run begins with a rough one in PBEsol, which in a charged cell gives a BRMIX warning, as it starts from neutral atoms. Every run is a single point at a structure that r²SCAN relaxed in our DFT code, in a cell that a learned potential had quenched. r²SCAN and LAK are meta-GGAs, and HSE06 is a screened hybrid. A shift is a core electron's binding energy, as XPS sees it, less its element's mean in the perfect cell. An initial-state shift has no hole, and is that of the depth of r²SCAN's 1s level, for the metals too. A shift with the hole comes from the cost in total energy of taking an electron from one atom's O 1s, In 3d, Ga 2p or Zn 2p shell and out of the cell, while the valence electrons relax, without spin, and the atoms and the other core electrons are held. That cost less the 1s level's depth is set against its mean over eight O, or two atoms of that metal, drawn at random from the perfect cell, and the difference is added to the initial-state shift. So a cell's drawn atoms of one element have the same mean shift in every method, and the methods' agreement on the metals is partly by construction. The crystals were relaxed in r²SCAN in VASP, and then run likewise. In, Ga and Zn count as bonded to O within 2.65, 2.35 and 2.5 Å, and to H within 2.45, 2.2 and 2.25, and H to O within 1.3. An initial-state shift can have the wrong sign beside a defect: in our first 450 or so defects, r²SCAN's hole added 0.4 to 1.0 eV at a hydroxyl, and took 0.3 to 1.0 eV from a metal with trapped electrons, 0.2 ± 0.1 from a hydride's metal and 0.1 ± 0.2 from an O beside a vacancy. Beside a charged defect that was alone, with no free carriers, the shifts would be roughly 0.2 eV higher for each positive charge and lower for each negative one, which can be 100% of them, and that isn't added. The few drawn atoms leave the zero of the shifts with a hole unsure by about 0.04 eV, or 8% of a shift of 0.5 eV. In five defects' cells, a cutoff of 600 eV or four k-points moved r²SCAN's shifts by at most 0.01 eV, or 2% of their mean size. Between gases, such shifts were within about 5% of those of PySCF with all electrons, though each metal had only two or three gases. No larger cell was tried, and no second code has repeated a film. Against hydroxyls' measured O 1s shifts in eight crystalline hydroxides and oxyhydroxides, r²SCAN's were 14% (0.16 eV) off on average, mostly too small, which passes our bar of 25%. LAK's and HSE06's were 12% off. In amorphous InGaZnO₄, ZnGa₂O₄ and ZnAl₂O₄, seven separations of O 1s from a metal's line, less the same in that metal's own oxide, were 92% (0.23 eV) off in r²SCAN, which misses that bar, though the sources themselves scatter by 0.1 to 0.3 eV. The shifts of metal–metal bonds in GaSe and InSe had the right sign and were 33% too small, but are too few for a test. No shift at a vacancy or a hydride was checked."], "members": [{"member": "cell 1", "r²SCAN": -0.48, "LAK": -0.42, "HSE06": -0.43}, {"member": "cell 2", "r²SCAN": -0.44, "LAK": -0.46, "HSE06": -0.39}, {"member": "cell 3", "r²SCAN": -0.56, "LAK": -0.54, "HSE06": -0.49}, {"member": "cell 4", "r²SCAN": -0.45, "LAK": -0.4, "HSE06": -0.4}, {"member": "cell 5", "r²SCAN": -0.26, "LAK": -0.21, "HSE06": -0.21}, {"member": "cell 6", "r²SCAN": -0.5, "LAK": -0.48, "HSE06": -0.48}, {"member": "cell 7", "r²SCAN": -0.42, "LAK": -0.36, "HSE06": -0.37}, {"member": "cell 8", "r²SCAN": -0.55, "LAK": -0.51, "HSE06": -0.49}], "agreement": {"margin": 0.05, "all methods": {"on_each_member's_sign": {"agree": 8, "disagree": 0}, "on_each_pair's_order": {"agree": 16, "disagree": 0, "too_close_to_tell": 12}}, "LAK against r²SCAN": {"on_each_member's_sign": {"agree": 8, "disagree": 0}, "on_each_pair's_order": {"agree": 17, "disagree": 0, "too_close_to_tell": 11}, "mean_difference": 0.035, "mean_absolute_difference_as_percent_of_the_mean_size": 8.7, "mean_absolute_difference_in_changes_between_members_as_percent_of_their_mean_size": 29.1}, "HSE06 against r²SCAN": {"on_each_member's_sign": {"agree": 8, "disagree": 0}, "on_each_pair's_order": {"agree": 18, "disagree": 0, "too_close_to_tell": 10}, "mean_difference": 0.05, "mean_absolute_difference_as_percent_of_the_mean_size": 10.9, "mean_absolute_difference_in_changes_between_members_as_percent_of_their_mean_size": 13.5}}}, {"quantity": "the Ga 2p shift of an atom drawn at random, with the hole, in eV", "methods_and_checks": ["Plane-wave PAW DFT in VASP 6.6.1, with the potentials In_d, Ga_d_GW, Zn, O and H, at 450 eV, in a periodic amorphous cell of about 72 metal atoms, made self-consistent at the one k-point (¼, ¼, ¼). Each run begins with a rough one in PBEsol, which in a charged cell gives a BRMIX warning, as it starts from neutral atoms. Every run is a single point at a structure that r²SCAN relaxed in our DFT code, in a cell that a learned potential had quenched. r²SCAN and LAK are meta-GGAs, and HSE06 is a screened hybrid. A shift is a core electron's binding energy, as XPS sees it, less its element's mean in the perfect cell. An initial-state shift has no hole, and is that of the depth of r²SCAN's 1s level, for the metals too. A shift with the hole comes from the cost in total energy of taking an electron from one atom's O 1s, In 3d, Ga 2p or Zn 2p shell and out of the cell, while the valence electrons relax, without spin, and the atoms and the other core electrons are held. That cost less the 1s level's depth is set against its mean over eight O, or two atoms of that metal, drawn at random from the perfect cell, and the difference is added to the initial-state shift. So a cell's drawn atoms of one element have the same mean shift in every method, and the methods' agreement on the metals is partly by construction. The crystals were relaxed in r²SCAN in VASP, and then run likewise. In, Ga and Zn count as bonded to O within 2.65, 2.35 and 2.5 Å, and to H within 2.45, 2.2 and 2.25, and H to O within 1.3. An initial-state shift can have the wrong sign beside a defect: in our first 450 or so defects, r²SCAN's hole added 0.4 to 1.0 eV at a hydroxyl, and took 0.3 to 1.0 eV from a metal with trapped electrons, 0.2 ± 0.1 from a hydride's metal and 0.1 ± 0.2 from an O beside a vacancy. Beside a charged defect that was alone, with no free carriers, the shifts would be roughly 0.2 eV higher for each positive charge and lower for each negative one, which can be 100% of them, and that isn't added. The few drawn atoms leave the zero of the shifts with a hole unsure by about 0.04 eV, or 8% of a shift of 0.5 eV. In five defects' cells, a cutoff of 600 eV or four k-points moved r²SCAN's shifts by at most 0.01 eV, or 2% of their mean size. Between gases, such shifts were within about 5% of those of PySCF with all electrons, though each metal had only two or three gases. No larger cell was tried, and no second code has repeated a film. Against hydroxyls' measured O 1s shifts in eight crystalline hydroxides and oxyhydroxides, r²SCAN's were 14% (0.16 eV) off on average, mostly too small, which passes our bar of 25%. LAK's and HSE06's were 12% off. In amorphous InGaZnO₄, ZnGa₂O₄ and ZnAl₂O₄, seven separations of O 1s from a metal's line, less the same in that metal's own oxide, were 92% (0.23 eV) off in r²SCAN, which misses that bar, though the sources themselves scatter by 0.1 to 0.3 eV. The shifts of metal–metal bonds in GaSe and InSe had the right sign and were 33% too small, but are too few for a test. No shift at a vacancy or a hydride was checked."], "members": [{"member": "cell 1, Ga 36 (5 O)", "r²SCAN": 0.33, "LAK": 0.33, "HSE06": 0.35}, {"member": "cell 1, Ga 39 (6 O)", "r²SCAN": -0.13, "LAK": -0.12, "HSE06": -0.14}, {"member": "cell 2, Ga 48 (4 O)", "r²SCAN": -0.34, "LAK": -0.35, "HSE06": -0.34}, {"member": "cell 2, Ga 52 (5 O)", "r²SCAN": -0.15, "LAK": -0.13, "HSE06": -0.14}, {"member": "cell 3, Ga 39 (4 O)", "r²SCAN": -0.2, "LAK": -0.22, "HSE06": -0.21}, {"member": "cell 3, Ga 40 (4 O)", "r²SCAN": 0.42, "LAK": 0.44, "HSE06": 0.43}, {"member": "cell 4, Ga 40 (5 O)", "r²SCAN": 0.2, "LAK": 0.22, "HSE06": 0.19}, {"member": "cell 4, Ga 44 (4 O)", "r²SCAN": -0.07, "LAK": -0.09, "HSE06": -0.06}, {"member": "cell 5, Ga 42 (4 O)", "r²SCAN": -0.25, "LAK": -0.28, "HSE06": -0.25}, {"member": "cell 5, Ga 44 (5 O)", "r²SCAN": -0.22, "LAK": -0.19, "HSE06": -0.22}, {"member": "cell 6, Ga 37 (5 O)", "r²SCAN": -0.25, "LAK": -0.25, "HSE06": -0.27}, {"member": "cell 6, Ga 39 (4 O)", "r²SCAN": 0.16, "LAK": 0.16, "HSE06": 0.18}, {"member": "cell 7, Ga 49 (4 O)", "r²SCAN": -0.14, "LAK": -0.15, "HSE06": -0.13}, {"member": "cell 7, Ga 53 (4 O)", "r²SCAN": -0.09, "LAK": -0.09, "HSE06": -0.1}, {"member": "cell 8, Ga 48 (4 O)", "r²SCAN": -0.45, "LAK": -0.48, "HSE06": -0.46}, {"member": "cell 8, Ga 51 (4 O)", "r²SCAN": 0.1, "LAK": 0.13, "HSE06": 0.11}], "agreement": {"margin": 0.05, "all methods": {"on_each_member's_sign": {"agree": 16, "disagree": 0}, "on_each_pair's_order": {"agree": 101, "disagree": 0, "too_close_to_tell": 19}}, "LAK against r²SCAN": {"on_each_member's_sign": {"agree": 16, "disagree": 0}, "on_each_pair's_order": {"agree": 101, "disagree": 0, "too_close_to_tell": 19}, "mean_difference": 0.000625, "mean_absolute_difference_as_percent_of_the_mean_size": 7.1, "mean_absolute_difference_in_changes_between_members_as_percent_of_their_mean_size": 8.3}, "HSE06 against r²SCAN": {"on_each_member's_sign": {"agree": 16, "disagree": 0}, "on_each_pair's_order": {"agree": 105, "disagree": 0, "too_close_to_tell": 15}, "mean_difference": 0.00125, "mean_absolute_difference_as_percent_of_the_mean_size": 4.6, "mean_absolute_difference_in_changes_between_members_as_percent_of_their_mean_size": 5.0}}}, {"quantity": "the In 3d shift of an atom drawn at random, with the hole, in eV", "methods_and_checks": ["Plane-wave PAW DFT in VASP 6.6.1, with the potentials In_d, Ga_d_GW, Zn, O and H, at 450 eV, in a periodic amorphous cell of about 72 metal atoms, made self-consistent at the one k-point (¼, ¼, ¼). Each run begins with a rough one in PBEsol, which in a charged cell gives a BRMIX warning, as it starts from neutral atoms. Every run is a single point at a structure that r²SCAN relaxed in our DFT code, in a cell that a learned potential had quenched. r²SCAN and LAK are meta-GGAs, and HSE06 is a screened hybrid. A shift is a core electron's binding energy, as XPS sees it, less its element's mean in the perfect cell. An initial-state shift has no hole, and is that of the depth of r²SCAN's 1s level, for the metals too. A shift with the hole comes from the cost in total energy of taking an electron from one atom's O 1s, In 3d, Ga 2p or Zn 2p shell and out of the cell, while the valence electrons relax, without spin, and the atoms and the other core electrons are held. That cost less the 1s level's depth is set against its mean over eight O, or two atoms of that metal, drawn at random from the perfect cell, and the difference is added to the initial-state shift. So a cell's drawn atoms of one element have the same mean shift in every method, and the methods' agreement on the metals is partly by construction. The crystals were relaxed in r²SCAN in VASP, and then run likewise. In, Ga and Zn count as bonded to O within 2.65, 2.35 and 2.5 Å, and to H within 2.45, 2.2 and 2.25, and H to O within 1.3. An initial-state shift can have the wrong sign beside a defect: in our first 450 or so defects, r²SCAN's hole added 0.4 to 1.0 eV at a hydroxyl, and took 0.3 to 1.0 eV from a metal with trapped electrons, 0.2 ± 0.1 from a hydride's metal and 0.1 ± 0.2 from an O beside a vacancy. Beside a charged defect that was alone, with no free carriers, the shifts would be roughly 0.2 eV higher for each positive charge and lower for each negative one, which can be 100% of them, and that isn't added. The few drawn atoms leave the zero of the shifts with a hole unsure by about 0.04 eV, or 8% of a shift of 0.5 eV. In five defects' cells, a cutoff of 600 eV or four k-points moved r²SCAN's shifts by at most 0.01 eV, or 2% of their mean size. Between gases, such shifts were within about 5% of those of PySCF with all electrons, though each metal had only two or three gases. No larger cell was tried, and no second code has repeated a film. Against hydroxyls' measured O 1s shifts in eight crystalline hydroxides and oxyhydroxides, r²SCAN's were 14% (0.16 eV) off on average, mostly too small, which passes our bar of 25%. LAK's and HSE06's were 12% off. In amorphous InGaZnO₄, ZnGa₂O₄ and ZnAl₂O₄, seven separations of O 1s from a metal's line, less the same in that metal's own oxide, were 92% (0.23 eV) off in r²SCAN, which misses that bar, though the sources themselves scatter by 0.1 to 0.3 eV. The shifts of metal–metal bonds in GaSe and InSe had the right sign and were 33% too small, but are too few for a test. No shift at a vacancy or a hydride was checked."], "members": [{"member": "cell 1, In 1 (5 O)", "r²SCAN": 0.14, "LAK": 0.13, "HSE06": 0.15}, {"member": "cell 1, In 24 (6 O)", "r²SCAN": -0.25, "LAK": -0.25, "HSE06": -0.27}, {"member": "cell 2, In 16 (6 O)", "r²SCAN": 0.04, "LAK": 0.05, "HSE06": 0.04}, {"member": "cell 2, In 35 (5 O)", "r²SCAN": -0.22, "LAK": -0.23, "HSE06": -0.23}, {"member": "cell 3, In 26 (5 O)", "r²SCAN": 0.73, "LAK": 0.73, "HSE06": 0.75}, {"member": "cell 3, In 6 (6 O)", "r²SCAN": 0.24, "LAK": 0.24, "HSE06": 0.22}, {"member": "cell 4, In 25 (6 O)", "r²SCAN": 0.18, "LAK": 0.19, "HSE06": 0.18}, {"member": "cell 4, In 26 (5 O)", "r²SCAN": 0.14, "LAK": 0.12, "HSE06": 0.14}, {"member": "cell 5, In 12 (6 O)", "r²SCAN": -0.21, "LAK": -0.23, "HSE06": -0.22}, {"member": "cell 5, In 3 (6 O)", "r²SCAN": 0.1, "LAK": 0.11, "HSE06": 0.1}, {"member": "cell 6, In 13 (5 O)", "r²SCAN": -0.01, "LAK": -0.01, "HSE06": 0.01}, {"member": "cell 6, In 23 (6 O)", "r²SCAN": -0.36, "LAK": -0.35, "HSE06": -0.38}, {"member": "cell 7, In 14 (5 O)", "r²SCAN": -0.12, "LAK": -0.14, "HSE06": -0.11}, {"member": "cell 7, In 22 (6 O)", "r²SCAN": -0.3, "LAK": -0.29, "HSE06": -0.32}, {"member": "cell 8, In 20 (6 O)", "r²SCAN": -0.61, "LAK": -0.61, "HSE06": -0.62}, {"member": "cell 8, In 24 (5 O)", "r²SCAN": -0.09, "LAK": -0.08, "HSE06": -0.07}], "agreement": {"margin": 0.05, "all methods": {"on_each_member's_sign": {"agree": 14, "disagree": 0, "too_close_to_tell": 2}, "on_each_pair's_order": {"agree": 108, "disagree": 0, "too_close_to_tell": 12}}, "LAK against r²SCAN": {"on_each_member's_sign": {"agree": 14, "disagree": 0, "too_close_to_tell": 2}, "on_each_pair's_order": {"agree": 108, "disagree": 0, "too_close_to_tell": 12}, "mean_difference": -0.00125, "mean_absolute_difference_as_percent_of_the_mean_size": 3.7, "mean_absolute_difference_in_changes_between_members_as_percent_of_their_mean_size": 3.7}, "HSE06 against r²SCAN": {"on_each_member's_sign": {"agree": 14, "disagree": 0, "too_close_to_tell": 2}, "on_each_pair's_order": {"agree": 108, "disagree": 0, "too_close_to_tell": 12}, "mean_difference": -0.00188, "mean_absolute_difference_as_percent_of_the_mean_size": 5.1, "mean_absolute_difference_in_changes_between_members_as_percent_of_their_mean_size": 5.0}}}, {"quantity": "the O 1s shift of an atom drawn at random, with the hole, in eV", "methods_and_checks": ["Plane-wave PAW DFT in VASP 6.6.1, with the potentials In_d, Ga_d_GW, Zn, O and H, at 450 eV, in a periodic amorphous cell of about 72 metal atoms, made self-consistent at the one k-point (¼, ¼, ¼). Each run begins with a rough one in PBEsol, which in a charged cell gives a BRMIX warning, as it starts from neutral atoms. Every run is a single point at a structure that r²SCAN relaxed in our DFT code, in a cell that a learned potential had quenched. r²SCAN and LAK are meta-GGAs, and HSE06 is a screened hybrid. A shift is a core electron's binding energy, as XPS sees it, less its element's mean in the perfect cell. An initial-state shift has no hole, and is that of the depth of r²SCAN's 1s level, for the metals too. A shift with the hole comes from the cost in total energy of taking an electron from one atom's O 1s, In 3d, Ga 2p or Zn 2p shell and out of the cell, while the valence electrons relax, without spin, and the atoms and the other core electrons are held. That cost less the 1s level's depth is set against its mean over eight O, or two atoms of that metal, drawn at random from the perfect cell, and the difference is added to the initial-state shift. So a cell's drawn atoms of one element have the same mean shift in every method, and the methods' agreement on the metals is partly by construction. The crystals were relaxed in r²SCAN in VASP, and then run likewise. In, Ga and Zn count as bonded to O within 2.65, 2.35 and 2.5 Å, and to H within 2.45, 2.2 and 2.25, and H to O within 1.3. An initial-state shift can have the wrong sign beside a defect: in our first 450 or so defects, r²SCAN's hole added 0.4 to 1.0 eV at a hydroxyl, and took 0.3 to 1.0 eV from a metal with trapped electrons, 0.2 ± 0.1 from a hydride's metal and 0.1 ± 0.2 from an O beside a vacancy. Beside a charged defect that was alone, with no free carriers, the shifts would be roughly 0.2 eV higher for each positive charge and lower for each negative one, which can be 100% of them, and that isn't added. The few drawn atoms leave the zero of the shifts with a hole unsure by about 0.04 eV, or 8% of a shift of 0.5 eV. In five defects' cells, a cutoff of 600 eV or four k-points moved r²SCAN's shifts by at most 0.01 eV, or 2% of their mean size. Between gases, such shifts were within about 5% of those of PySCF with all electrons, though each metal had only two or three gases. No larger cell was tried, and no second code has repeated a film. Against hydroxyls' measured O 1s shifts in eight crystalline hydroxides and oxyhydroxides, r²SCAN's were 14% (0.16 eV) off on average, mostly too small, which passes our bar of 25%. LAK's and HSE06's were 12% off. In amorphous InGaZnO₄, ZnGa₂O₄ and ZnAl₂O₄, seven separations of O 1s from a metal's line, less the same in that metal's own oxide, were 92% (0.23 eV) off in r²SCAN, which misses that bar, though the sources themselves scatter by 0.1 to 0.3 eV. The shifts of metal–metal bonds in GaSe and InSe had the right sign and were 33% too small, but are too few for a test. No shift at a vacancy or a hydride was checked."], "members": [{"member": "cell 1, O 102 (In3)", "r²SCAN": -0.49, "LAK": -0.49, "HSE06": -0.48}, {"member": "cell 1, O 127 (In2Ga)", "r²SCAN": 0.05, "LAK": 0.06, "HSE06": 0.07}, {"member": "cell 1, O 139 (In2GaZn)", "r²SCAN": -0.33, "LAK": -0.35, "HSE06": -0.36}, {"member": "cell 1, O 141 (In2GaZn)", "r²SCAN": 0.43, "LAK": 0.41, "HSE06": 0.42}, {"member": "cell 1, O 144 (In3Zn)", "r²SCAN": 0.46, "LAK": 0.46, "HSE06": 0.47}, {"member": "cell 1, O 76 (In3)", "r²SCAN": -0.1, "LAK": -0.08, "HSE06": -0.09}, {"member": "cell 1, O 89 (InGaZn)", "r²SCAN": 0.23, "LAK": 0.25, "HSE06": 0.21}, {"member": "cell 1, O 99 (InGa2Zn)", "r²SCAN": 0.49, "LAK": 0.49, "HSE06": 0.5}, {"member": "cell 2, O 100 (In3Zn)", "r²SCAN": -0.2, "LAK": -0.2, "HSE06": -0.2}, {"member": "cell 2, O 111 (In2Zn)", "r²SCAN": -0.66, "LAK": -0.69, "HSE06": -0.68}, {"member": "cell 2, O 135 (InGa2)", "r²SCAN": 0.39, "LAK": 0.4, "HSE06": 0.41}, {"member": "cell 2, O 136 (InGaZn)", "r²SCAN": -0.59, "LAK": -0.62, "HSE06": -0.6}, {"member": "cell 2, O 145 (InGa2)", "r²SCAN": 0.25, "LAK": 0.26, "HSE06": 0.27}, {"member": "cell 2, O 147 (In2Ga)", "r²SCAN": -0.74, "LAK": -0.77, "HSE06": -0.75}, {"member": "cell 2, O 161 (In3)", "r²SCAN": -0.52, "LAK": -0.51, "HSE06": -0.5}, {"member": "cell 2, O 89 (InGa2)", "r²SCAN": 0.08, "LAK": 0.13, "HSE06": 0.07}, {"member": "cell 3, O 112 (In4)", "r²SCAN": -0.4, "LAK": -0.4, "HSE06": -0.41}, {"member": "cell 3, O 125 (In2GaZn)", "r²SCAN": 0.17, "LAK": 0.15, "HSE06": 0.16}, {"member": "cell 3, O 127 (In4)", "r²SCAN": 0.16, "LAK": 0.16, "HSE06": 0.18}, {"member": "cell 3, O 150 (In3Zn)", "r²SCAN": 0.13, "LAK": 0.14, "HSE06": 0.13}, {"member": "cell 3, O 151 (In4)", "r²SCAN": -0.29, "LAK": -0.3, "HSE06": -0.3}, {"member": "cell 3, O 155 (In3Zn)", "r²SCAN": -0.14, "LAK": -0.15, "HSE06": -0.14}, {"member": "cell 3, O 159 (In2Ga)", "r²SCAN": -0.09, "LAK": -0.09, "HSE06": -0.09}, {"member": "cell 3, O 94 (In3Ga)", "r²SCAN": 0.48, "LAK": 0.52, "HSE06": 0.49}, {"member": "cell 4, O 105 (In2GaZn)", "r²SCAN": 0.13, "LAK": 0.13, "HSE06": 0.14}, {"member": "cell 4, O 126 (In2Zn2)", "r²SCAN": -0.28, "LAK": -0.29, "HSE06": -0.31}, {"member": "cell 4, O 129 (In4)", "r²SCAN": -0.56, "LAK": -0.57, "HSE06": -0.56}, {"member": "cell 4, O 143 (In3Ga)", "r²SCAN": -0.18, "LAK": -0.17, "HSE06": -0.18}, {"member": "cell 4, O 162 (In2Ga)", "r²SCAN": -0.58, "LAK": -0.58, "HSE06": -0.59}, {"member": "cell 4, O 167 (In4)", "r²SCAN": 0.11, "LAK": 0.12, "HSE06": 0.14}, {"member": "cell 4, O 75 (In3)", "r²SCAN": -0.42, "LAK": -0.4, "HSE06": -0.42}, {"member": "cell 4, O 98 (In3Zn)", "r²SCAN": -0.26, "LAK": -0.29, "HSE06": -0.27}, {"member": "cell 5, O 102 (InGaZn)", "r²SCAN": 0.32, "LAK": 0.34, "HSE06": 0.33}, {"member": "cell 5, O 135 (In2GaZn)", "r²SCAN": 0.31, "LAK": 0.27, "HSE06": 0.29}, {"member": "cell 5, O 136 (In3Ga)", "r²SCAN": 0.54, "LAK": 0.52, "HSE06": 0.58}, {"member": "cell 5, O 147 (In2Ga)", "r²SCAN": 0.09, "LAK": 0.09, "HSE06": 0.09}, {"member": "cell 5, O 163 (In3Zn)", "r²SCAN": -0.08, "LAK": -0.07, "HSE06": -0.09}, {"member": "cell 5, O 169 (In2Ga)", "r²SCAN": 0.08, "LAK": 0.1, "HSE06": 0.07}, {"member": "cell 5, O 78 (In3Ga)", "r²SCAN": -0.03, "LAK": -0.02, "HSE06": -0.05}, {"member": "cell 5, O 92 (In3Ga)", "r²SCAN": 0.35, "LAK": 0.36, "HSE06": 0.37}, {"member": "cell 6, O 107 (InGa2)", "r²SCAN": 0.46, "LAK": 0.47, "HSE06": 0.48}, {"member": "cell 6, O 129 (InGa2Zn)", "r²SCAN": 0.0, "LAK": -0.02, "HSE06": 0.0}, {"member": "cell 6, O 135 (InZn3)", "r²SCAN": -0.03, "LAK": -0.04, "HSE06": -0.05}, {"member": "cell 6, O 154 (InGaZn)", "r²SCAN": -0.07, "LAK": -0.05, "HSE06": -0.09}, {"member": "cell 6, O 163 (InGa2)", "r²SCAN": 0.12, "LAK": 0.17, "HSE06": 0.12}, {"member": "cell 6, O 79 (In3)", "r²SCAN": -0.28, "LAK": -0.31, "HSE06": -0.26}, {"member": "cell 6, O 85 (In3)", "r²SCAN": -0.58, "LAK": -0.59, "HSE06": -0.58}, {"member": "cell 6, O 89 (In2GaZn)", "r²SCAN": 0.01, "LAK": 0.0, "HSE06": 0.01}, {"member": "cell 7, O 102 (In4)", "r²SCAN": -0.25, "LAK": -0.24, "HSE06": -0.23}, {"member": "cell 7, O 116 (InZn3)", "r²SCAN": 0.19, "LAK": 0.18, "HSE06": 0.17}, {"member": "cell 7, O 119 (In2GaZn)", "r²SCAN": 0.19, "LAK": 0.2, "HSE06": 0.17}, {"member": "cell 7, O 120 (In3Zn)", "r²SCAN": 0.24, "LAK": 0.21, "HSE06": 0.27}, {"member": "cell 7, O 130 (In2Ga)", "r²SCAN": -0.11, "LAK": -0.09, "HSE06": -0.1}, {"member": "cell 7, O 152 (InGa2)", "r²SCAN": 0.35, "LAK": 0.4, "HSE06": 0.37}, {"member": "cell 7, O 170 (In2GaZn)", "r²SCAN": -0.34, "LAK": -0.34, "HSE06": -0.36}, {"member": "cell 7, O 97 (InGaZn2)", "r²SCAN": 0.23, "LAK": 0.19, "HSE06": 0.22}, {"member": "cell 8, O 103 (InGa2Zn)", "r²SCAN": 1.0, "LAK": 1.01, "HSE06": 1.03}, {"member": "cell 8, O 113 (InGaZn2)", "r²SCAN": -0.27, "LAK": -0.3, "HSE06": -0.3}, {"member": "cell 8, O 142 (In2Zn2)", "r²SCAN": 0.61, "LAK": 0.61, "HSE06": 0.62}, {"member": "cell 8, O 147 (InGa2Zn)", "r²SCAN": 0.89, "LAK": 0.89, "HSE06": 0.91}, {"member": "cell 8, O 166 (InGaZn)", "r²SCAN": -0.3, "LAK": -0.3, "HSE06": -0.34}, {"member": "cell 8, O 169 (In3Ga)", "r²SCAN": 0.05, "LAK": 0.06, "HSE06": 0.06}, {"member": "cell 8, O 81 (In4)", "r²SCAN": -0.19, "LAK": -0.19, "HSE06": -0.19}, {"member": "cell 8, O 94 (In3Ga)", "r²SCAN": -0.07, "LAK": -0.06, "HSE06": -0.07}], "agreement": {"margin": 0.05, "all methods": {"on_each_member's_sign": {"agree": 57, "disagree": 0, "too_close_to_tell": 7}, "on_each_pair's_order": {"agree": 1814, "disagree": 0, "too_close_to_tell": 202}}, "LAK against r²SCAN": {"on_each_member's_sign": {"agree": 57, "disagree": 0, "too_close_to_tell": 7}, "on_each_pair's_order": {"agree": 1830, "disagree": 0, "too_close_to_tell": 186}, "mean_difference": 0.000313, "mean_absolute_difference_as_percent_of_the_mean_size": 5.0, "mean_absolute_difference_in_changes_between_members_as_percent_of_their_mean_size": 5.3}, "HSE06 against r²SCAN": {"on_each_member's_sign": {"agree": 58, "disagree": 0, "too_close_to_tell": 6}, "on_each_pair's_order": {"agree": 1836, "disagree": 0, "too_close_to_tell": 180}, "mean_difference": 0.000313, "mean_absolute_difference_as_percent_of_the_mean_size": 4.6, "mean_absolute_difference_in_changes_between_members_as_percent_of_their_mean_size": 4.6}}}, {"quantity": "the Zn 2p shift of an atom drawn at random, with the hole, in eV", "methods_and_checks": ["Plane-wave PAW DFT in VASP 6.6.1, with the potentials In_d, Ga_d_GW, Zn, O and H, at 450 eV, in a periodic amorphous cell of about 72 metal atoms, made self-consistent at the one k-point (¼, ¼, ¼). Each run begins with a rough one in PBEsol, which in a charged cell gives a BRMIX warning, as it starts from neutral atoms. Every run is a single point at a structure that r²SCAN relaxed in our DFT code, in a cell that a learned potential had quenched. r²SCAN and LAK are meta-GGAs, and HSE06 is a screened hybrid. A shift is a core electron's binding energy, as XPS sees it, less its element's mean in the perfect cell. An initial-state shift has no hole, and is that of the depth of r²SCAN's 1s level, for the metals too. A shift with the hole comes from the cost in total energy of taking an electron from one atom's O 1s, In 3d, Ga 2p or Zn 2p shell and out of the cell, while the valence electrons relax, without spin, and the atoms and the other core electrons are held. That cost less the 1s level's depth is set against its mean over eight O, or two atoms of that metal, drawn at random from the perfect cell, and the difference is added to the initial-state shift. So a cell's drawn atoms of one element have the same mean shift in every method, and the methods' agreement on the metals is partly by construction. The crystals were relaxed in r²SCAN in VASP, and then run likewise. In, Ga and Zn count as bonded to O within 2.65, 2.35 and 2.5 Å, and to H within 2.45, 2.2 and 2.25, and H to O within 1.3. An initial-state shift can have the wrong sign beside a defect: in our first 450 or so defects, r²SCAN's hole added 0.4 to 1.0 eV at a hydroxyl, and took 0.3 to 1.0 eV from a metal with trapped electrons, 0.2 ± 0.1 from a hydride's metal and 0.1 ± 0.2 from an O beside a vacancy. Beside a charged defect that was alone, with no free carriers, the shifts would be roughly 0.2 eV higher for each positive charge and lower for each negative one, which can be 100% of them, and that isn't added. The few drawn atoms leave the zero of the shifts with a hole unsure by about 0.04 eV, or 8% of a shift of 0.5 eV. In five defects' cells, a cutoff of 600 eV or four k-points moved r²SCAN's shifts by at most 0.01 eV, or 2% of their mean size. Between gases, such shifts were within about 5% of those of PySCF with all electrons, though each metal had only two or three gases. No larger cell was tried, and no second code has repeated a film. Against hydroxyls' measured O 1s shifts in eight crystalline hydroxides and oxyhydroxides, r²SCAN's were 14% (0.16 eV) off on average, mostly too small, which passes our bar of 25%. LAK's and HSE06's were 12% off. In amorphous InGaZnO₄, ZnGa₂O₄ and ZnAl₂O₄, seven separations of O 1s from a metal's line, less the same in that metal's own oxide, were 92% (0.23 eV) off in r²SCAN, which misses that bar, though the sources themselves scatter by 0.1 to 0.3 eV. The shifts of metal–metal bonds in GaSe and InSe had the right sign and were 33% too small, but are too few for a test. No shift at a vacancy or a hydride was checked."], "members": [{"member": "cell 1, Zn 56 (4 O)", "r²SCAN": -0.49, "LAK": -0.46, "HSE06": -0.49}, {"member": "cell 1, Zn 62 (4 O)", "r²SCAN": -0.35, "LAK": -0.37, "HSE06": -0.35}, {"member": "cell 2, Zn 65 (6 O)", "r²SCAN": -0.28, "LAK": -0.27, "HSE06": -0.29}, {"member": "cell 2, Zn 69 (4 O)", "r²SCAN": 0.1, "LAK": 0.09, "HSE06": 0.11}, {"member": "cell 3, Zn 59 (5 O)", "r²SCAN": -0.23, "LAK": -0.23, "HSE06": -0.23}, {"member": "cell 3, Zn 64 (4 O)", "r²SCAN": 0.02, "LAK": 0.02, "HSE06": 0.02}, {"member": "cell 4, Zn 65 (4 O)", "r²SCAN": 0.08, "LAK": 0.11, "HSE06": 0.08}, {"member": "cell 4, Zn 66 (4 O)", "r²SCAN": -0.47, "LAK": -0.5, "HSE06": -0.48}, {"member": "cell 5, Zn 60 (4 O)", "r²SCAN": 0.15, "LAK": 0.15, "HSE06": 0.15}, {"member": "cell 5, Zn 63 (4 O)", "r²SCAN": 0.05, "LAK": 0.05, "HSE06": 0.05}, {"member": "cell 6, Zn 56 (4 O)", "r²SCAN": -0.02, "LAK": -0.01, "HSE06": -0.04}, {"member": "cell 6, Zn 64 (3 O)", "r²SCAN": 0.45, "LAK": 0.45, "HSE06": 0.47}, {"member": "cell 7, Zn 62 (4 O)", "r²SCAN": -0.2, "LAK": -0.2, "HSE06": -0.2}, {"member": "cell 7, Zn 71 (4 O)", "r²SCAN": -0.4, "LAK": -0.41, "HSE06": -0.4}, {"member": "cell 8, Zn 56 (5 O)", "r²SCAN": -0.57, "LAK": -0.56, "HSE06": -0.57}, {"member": "cell 8, Zn 63 (4 O)", "r²SCAN": -0.34, "LAK": -0.35, "HSE06": -0.34}], "agreement": {"margin": 0.05, "all methods": {"on_each_member's_sign": {"agree": 13, "disagree": 0, "too_close_to_tell": 3}, "on_each_pair's_order": {"agree": 106, "disagree": 0, "too_close_to_tell": 14}}, "LAK against r²SCAN": {"on_each_member's_sign": {"agree": 13, "disagree": 0, "too_close_to_tell": 3}, "on_each_pair's_order": {"agree": 107, "disagree": 0, "too_close_to_tell": 13}, "mean_difference": 0.000625, "mean_absolute_difference_as_percent_of_the_mean_size": 4.0, "mean_absolute_difference_in_changes_between_members_as_percent_of_their_mean_size": 5.3}, "HSE06 against r²SCAN": {"on_each_member's_sign": {"agree": 13, "disagree": 0, "too_close_to_tell": 3}, "on_each_pair's_order": {"agree": 108, "disagree": 0, "too_close_to_tell": 12}, "mean_difference": -0.000625, "mean_absolute_difference_as_percent_of_the_mean_size": 1.7, "mean_absolute_difference_in_changes_between_members_as_percent_of_their_mean_size": 2.4}}}]}